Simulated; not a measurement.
{"material": "amorphous Ga₅₆Al₃₆Sn₈ oxide", "family": "amorphous oxide semiconductors", "design": {"base": "Ga", "second": "Sn", "second_percent": 8, "third": "Al", "third_percent": 36, "fourth": null, "fourth_percent": 0}, "nominal_atomic_percent": {"Al": 14.17, "Ga": 22.05, "O": 60.63, "Sn": 3.15}, "method": "One cell of this glass, which learned potentials quenched from the melt and DFT then relaxed. One cell's values scatter about the glass's. Springs kept the hot anions from pairing. So fast a quench leaves more disorder than a real glass has, and the composition may really crystallise or unmix. VASP then calculated the cells in r²SCAN+rVV10 at one k-point, without spin. A cell counts as relaxed if no force is over 0.15 eV/Å. A learned potential proposes how the ions follow a strain or a field, and directions in which it slides are pinned. That can leave one cell's modulus a fifth too high. The moduli are Voigt's averages, an upper bound. Neighbours are counted within 1.32 times the cation's usual distance to its three nearest anions, and their means are over the cations. The mean bond length averages each kind of bond's median. The formation energy is from the elements' crystals and molecules, whose runs had their own cutoff and k-meshes, with no correction. The electrons' responses are plain r²SCAN's. The spectrum is of independent electrons on a finer mesh, with the empty bands raised by HSE06's shift. Tauc's line is fitted where α is 30,000 to 200,000 per cm, and no gap is given where it ends well below the cells' lowest transitions. The index is at 633 nm, from ε∞ in a finite field, with that spectrum's dispersion.", "check_against_measurements": {"summary": "Against measurements on dense films and bulk glasses of oxides and oxynitrides, this method's mean error, and its root-mean-square error in a change, were: density 1% low and 5% (45 cases); Young's modulus 18% low and 21% (29 cases); index 1% high and 3% (34 cases); dielectric constant κ 3% low and 37% (76 cases); Tauc gap 13% low and 23% (31 cases, and 1 with no value). Over amorphous materials of all sorts, they were 1% high and 2% for 50 bond lengths, and 1% high and 13% for 53 coordination numbers. No formation energy or thermal conductivity was compared.", "properties": {"density": {"bar": "met", "least_change_taken_as_resolved": "12%"}, "Young's modulus": {"bar": "missed, with an error in a change of 21% (23% among films), against a bar of 11% and 64% for predicting no change", "least_change_taken_as_resolved": "26%"}, "refractive index": {"bar": "missed, with an error in a change of 4.1% among films, against a bar of 3.5% and 19% for predicting no change", "least_change_taken_as_resolved": "7%"}, "dielectric constant κ": {"bar": "missed, with an error in a change of 37% (45% among films), against a bar of 15% and 90% for predicting no change", "least_change_taken_as_resolved": "57%"}, "mean bond length": {"bar": "missed, with an error in a change of 2.7% among films, against a bar of 2% and 22% for predicting no change", "least_change_taken_as_resolved": "4%"}, "mean coordination number": {"bar": "missed, with an error in a change of 13% (15% among films), against a bar of 10% and 69% for predicting no change", "least_change_taken_as_resolved": "17%"}}}, "atoms_in_the_cell": {"Al": 14, "Ga": 22, "O": 60, "Sn": 3}, "density_g_per_cm3": 4.62, "youngs_modulus_gpa": 108.878, "mean_coordination": 4.615, "mean_bond_length_angstrom": 1.875, "formation_energy_ev_per_atom": -2.397, "bulk_modulus_gpa": 94.848, "shear_modulus_gpa": 41.598, "failures": [], "structure_from_the_learned_potential": {"cubic_cell_side_angstrom": 10.525, "positions_angstrom": {"Al": [[2.418, 6.024, 2.715], [6.39, 3.482, 3.04], [8.641, 10.524, 8.261], [5.991, 4.879, 0.201], [8.762, 5.082, 4.07], [3.97, 5.702, 6.519], [4.455, 3.279, 8.664], [2.19, 0.651, 5.69], [10.248, 1.718, 0.302], [6.514, 9.621, 5.403], [7.895, 6.917, 1.694], [5.869, 0.501, 10.071], [4.796, 7.897, 0.996], [7.164, 0.511, 2.517]], "Ga": [[1.721, 4.216, 0.253], [7.009, 6.548, 5.879], [1.986, 3.54, 6.761], [1.156, 9.701, 8.38], [0.338, 10.493, 3.13], [0.995, 6.619, 5.872], [3.761, 8.645, 6.464], [5.287, 7.39, 3.804], [9.326, 7.624, 8.218], [9.282, 2.604, 2.563], [9.67, 9.537, 5.668], [9.491, 9.499, 0.696], [2.41, 9.357, 0.765], [0.085, 7.41, 2.994], [3.581, 6.46, 9.329], [9.923, 2.26, 5.337], [4.606, 2.778, 5.531], [8.971, 4.522, 10.432], [3.867, 3.124, 1.872], [2.748, 1.694, 9.689], [0.519, 6.765, 10.506], [7.069, 2.696, 8.202]], "O": [[7.294, 6.866, 7.652], [10.36, 8.848, 4.052], [0.146, 1.528, 2.057], [0.689, 4.868, 6.678], [7.597, 5.495, 0.642], [4.385, 7.51, 7.928], [3.922, 9.335, 1.875], [8.622, 5.598, 5.756], [8.948, 2.859, 0.771], [9.582, 5.924, 8.844], [8.722, 2.846, 6.548], [4.592, 1.424, 9.329], [5.531, 3.913, 1.57], [6.12, 0.02, 3.899], [2.319, 9.818, 6.884], [5.134, 6.378, 10.428], [4.018, 6.706, 2.653], [3.352, 1.409, 2.046], [0.725, 9.561, 1.501], [6.322, 7.661, 2.065], [6.049, 3.759, 9.398], [2.717, 6.97, 6.277], [3.858, 1.097, 5.368], [7.131, 4.881, 3.656], [1.982, 10.518, 4.065], [0.394, 8.222, 9.227], [9.041, 6.452, 3.013], [3.442, 3.391, 10.416], [1.042, 2.567, 10.087], [1.185, 6.265, 4.074], [6.212, 0.865, 1.161], [1.156, 2.097, 5.931], [2.871, 2.548, 7.967], [3.245, 7.952, 10.478], [4.293, 8.84, 4.646], [0.008, 5.043, 0.667], [8.631, 10.164, 2.159], [5.504, 9.484, 6.877], [8.613, 3.568, 8.871], [10.243, 10.386, 7.403], [1.908, 5.746, 9.694], [2.088, 10.488, 9.779], [4.938, 2.935, 3.776], [2.45, 4.389, 2.047], [9.244, 7.685, 0.754], [5.675, 9.205, 10.122], [9.812, 3.651, 3.995], [8.003, 10.003, 6.345], [3.335, 4.198, 5.704], [9.795, 0.647, 4.586], [1.342, 7.064, 1.693], [7.203, 0.943, 8.773], [7.599, 2.169, 3.114], [9.615, 0.329, 9.934], [3.99, 4.994, 8.131], [6.927, 7.995, 4.748], [8.165, 8.915, 8.854], [5.594, 2.954, 7.071], [10.185, 7.768, 6.523], [5.279, 6.144, 5.425]], "Sn": [[9.342, 4.6, 7.35], [4.009, 0.111, 3.439], [6.176, 8.344, 8.428]]}}, "structure_relaxed_by_dft": {"cubic_cell_side_angstrom": 10.508, "positions_angstrom": {"Al": [[2.415, 6.011, 2.711], [6.384, 3.479, 3.041], [8.624, 0.0, 8.246], [5.996, 4.868, 0.187], [8.755, 5.074, 4.076], [3.957, 5.697, 6.502], [4.473, 3.265, 8.638], [2.174, 0.65, 5.69], [10.236, 1.72, 0.296], [6.509, 9.623, 5.403], [7.881, 6.903, 1.695], [5.87, 0.51, 10.064], [4.776, 7.859, 1.015], [7.144, 0.518, 2.52]], "Ga": [[1.729, 4.211, 0.259], [7.004, 6.536, 5.857], [1.983, 3.536, 6.755], [1.147, 9.693, 8.374], [0.332, 10.468, 3.12], [0.976, 6.615, 5.85], [3.747, 8.632, 6.451], [5.28, 7.389, 3.793], [9.291, 7.611, 8.207], [9.281, 2.586, 2.573], [9.65, 9.522, 5.66], [9.462, 9.478, 0.666], [2.404, 9.333, 0.766], [0.077, 7.401, 2.955], [3.578, 6.44, 9.305], [9.876, 2.252, 5.346], [4.59, 2.774, 5.511], [8.969, 4.508, 10.424], [3.876, 3.117, 1.866], [2.759, 1.694, 9.681], [0.515, 6.746, 10.48], [7.094, 2.684, 8.147]], "O": [[7.293, 6.87, 7.64], [10.339, 8.824, 4.047], [0.169, 1.524, 2.045], [0.679, 4.865, 6.683], [7.592, 5.484, 0.649], [4.387, 7.487, 7.903], [3.919, 9.312, 1.876], [8.633, 5.602, 5.76], [8.927, 2.844, 0.785], [9.548, 5.912, 8.86], [8.633, 2.859, 6.527], [4.601, 1.428, 9.311], [5.545, 3.92, 1.566], [6.105, 0.026, 3.901], [2.31, 9.804, 6.876], [5.144, 6.368, 10.401], [4.012, 6.703, 2.622], [3.336, 1.397, 2.019], [0.708, 9.53, 1.492], [6.316, 7.649, 2.063], [6.079, 3.763, 9.354], [2.7, 6.958, 6.272], [3.841, 1.092, 5.356], [7.109, 4.868, 3.709], [1.97, 10.504, 4.062], [0.383, 8.211, 9.217], [9.016, 6.434, 3.011], [3.465, 3.402, 10.392], [1.045, 2.569, 10.062], [1.179, 6.247, 4.055], [6.179, 0.89, 1.177], [1.131, 2.089, 5.94], [2.882, 2.533, 7.946], [3.247, 7.934, 10.449], [4.27, 8.824, 4.63], [0.02, 5.028, 0.695], [8.606, 10.158, 2.135], [5.489, 9.475, 6.866], [8.669, 3.511, 8.87], [10.225, 10.386, 7.387], [1.897, 5.726, 9.649], [2.09, 10.471, 9.768], [4.918, 2.915, 3.746], [2.455, 4.378, 2.055], [9.232, 7.658, 0.76], [5.67, 9.203, 10.118], [9.8, 3.646, 4.01], [7.984, 9.997, 6.364], [3.321, 4.201, 5.675], [9.751, 0.643, 4.572], [1.362, 7.055, 1.673], [7.196, 0.939, 8.771], [7.587, 2.166, 3.133], [9.616, 0.337, 9.899], [3.992, 4.972, 8.103], [6.923, 8.003, 4.744], [8.148, 8.908, 8.873], [5.589, 2.945, 7.044], [10.161, 7.769, 6.52], [5.261, 6.146, 5.409]], "Sn": [[9.324, 4.596, 7.356], [3.995, 0.115, 3.427], [6.156, 8.339, 8.423]]}}, "run_times": ["melt and quench on the learned potential PET-MAD-S 1.6 (with VASP's single points, to correct its pressure), 6 runs (99 to 102 atoms): 2,956 to 4,587 s each on 16 vCPUs (AMD EPYC).", "r²SCAN+rVV10 relaxation in VASP, 6 runs (99 to 102 atoms): 454 to 2,217 s each on 16 vCPUs (AMD EPYC, Intel Xeon).", "r²SCAN response to a field in VASP, 4 runs (99 atoms): 804 to 1,861 s each on 16 vCPUs (AMD EPYC, Intel Xeon).", "r²SCAN+rVV10 force constants in VASP, 4 runs (99 atoms): 990 to 1,600 s each on 16 vCPUs (AMD EPYC, Intel Xeon).", "r²SCAN+rVV10 elastic constants in VASP, 6 runs (99 to 102 atoms): 1,614 to 2,535 s each on 16 vCPUs (AMD EPYC, Intel Xeon).", "HSE06 levels in VASP, 4 runs (99 atoms): 169 to 297 s each on 16 vCPUs (AMD EPYC, Intel Xeon).", "r²SCAN optical spectrum in VASP, 4 runs (99 atoms): 1,585 to 2,262 s each on 16 vCPUs (AMD EPYC)."]}